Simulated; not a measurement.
{"formula": "Sr2HoCu2GaO7", "space_group": "Ima2", "property": "relaxed structure and formation energy", "method": {"name": "r²SCAN+U (U = 3 eV on Cu)", "program": "our DFT code", "known_error": "On oxides, oxysalts and halides of mono- and divalent Cu in our tests, each left out of the fit of its elements' energies, it missed measured formation enthalpies by 0.02 eV per atom on average. Its competing phases and elements may have used any of our builds. Put on one zero, their energies agreed within 0.13 meV per atom in nine of ten, but about one magnetic run in fifty ended in another state."}, "notes": ["A learned potential took the relaxation's first steps, and DFT finished it. No distortion of lower symmetry was looked for, except any that an order of spins or orbitals brings, so the crystal may be unstable against one.", "The hull is built from a list of measured and predicted phases of these elements, in the same method. Most of those were relaxed by a learned potential and then loosely by DFT, which in a few left the potential's cell as it was.", "The energies of the metals with a U, and of O₂, F₂ and Cl₂, each have a shift that is fitted to measured formation enthalpies.", "A label such as O1 counts that element's sites, in the structure's order.", "Our list of phases has no other structure of this formula, so none was compared.", "Ho is calculated as trivalent, with its 4f electrons held in the core, so their moment and levels are left out. Its PAW file is pslibrary's, regenerated with an added f projector that was set by agreement with VASP.", "Holding 4f in the core leaves false steps in formation energy from one lanthanide to the next. In our tests against measurement, and relative to La₂O₃, the sesquioxides in plain r²SCAN are bound too weakly by 0.4 eV for each Pr, 0.25 for Nd and 0.1 for Sm, and too strongly by up to 0.1 for Tb to Er and 0.2 for Tm. Gd's and Lu's, with 4f in the valence, are 0.15 and 0.2 too weak on that scale. The steps are smaller in alloys. The energy above the hull mostly cancels these steps. A frozen 4f shell overstates the lanthanides' contraction. In our r²SCAN tests against measured cells, insulators' volumes were typically 2% too large with Pr or Nd and 1 to 2% too small with Dy to Tm, against 0.5% too large with Y, La or Lu.", "In our tests on ten oxides and oxychlorides of divalent Cu, the gap in r²SCAN with a U missed measured ones by 0.4 eV on average, and was from 1.0 too narrow to 0.4 too wide.", "r²SCAN+U can choose the wrong magnetic order, or give one to a crystal that really has none."], "caution": "Some of these results are doubtful; see the notes after them.", "values": {"formation_energy_eV_per_atom": -2.447, "energy_above_hull_meV_per_atom": 0, "band_gap_eV": 1.24, "gap_is_direct": false, "least_direct_gap_eV": 1.93, "density_g_per_cm3": 6.43, "volume_Å3_per_atom": 12.89, "magnetic_order_without_4f_moments": "antiferromagnetic", "kind_of_order_is_decided_in_this_method": true, "net_moment_without_4f_moments_μB_per_formula_unit": 0.0, "dimensions_of_bonding": 3, "is_polar": true, "nearest_neighbours_Å": {"Ga–O": 1.83, "Cu–O": 1.92, "Ho–O": 2.32, "Sr–O": 2.46}, "neighbours": {"Sr": "9 O at 2.46 to 3.10 Å", "Ho": "8 O at 2.32 to 2.47 Å [HoO₈ cube]", "Cu": "5 O (4 at 1.92 to 1.94 and 1 at 2.39 Å) [CuO₅ square pyramid]", "Ga": "4 O (2 at 1.83, 1 at 1.89 and 1 at 1.90 Å) [GaO₄ tetrahedron, angles 103 to 135°]", "O1": "2 Ga at 1.89 and 1.90 Å (123° apart) and 2 Sr at 2.46 Å", "O2 and O3": "2 Cu at 1.92 to 1.94 Å (165 to 168° apart), 2 Ho at 2.32 to 2.47 Å and 2 Sr at 2.72 to 2.86 Å", "O4": "1 Ga at 1.83 Å, 1 Cu at 2.39 Å and 4 Sr at 2.49 to 3.10 Å"}, "shortest_distances_of_other_pairs_Å": {"Ho–Cu": 3.14, "Sr–Cu": 3.2, "Cu–Cu": 3.28, "Ga–Ga": 3.33, "Sr–Ga": 3.33, "Sr–Ho": 3.44, "Sr–Sr": 3.71, "Ho–Ho": 3.83}, "lowest_mixture_of_other_formulas": [{"formula": "SrCuO2", "space_group": "Cmcm", "share_of_atoms": 0.385, "formation_energy_eV_per_atom": -1.993, "structure_is_from": "the Materials Project"}, {"formula": "Sr3Ga4O9", "space_group": "P-1", "share_of_atoms": 0.308, "formation_energy_eV_per_atom": -2.631, "structure_is_from": "the Materials Project"}, {"formula": "Ho2O3", "space_group": "Ia-3", "share_of_atoms": 0.192, "formation_energy_eV_per_atom": -4.035, "structure_is_from": "the Materials Project"}, {"formula": "CuO", "space_group": "C2/c", "share_of_atoms": 0.115, "formation_energy_eV_per_atom": -0.813, "structure_is_from": "the Materials Project"}], "energy_above_that_mixture_meV_per_atom": -1}, "structure": {"cell": {"a": 22.831, "b": 5.464, "c": 5.374}, "sites": [["Sr", "8c", 0.1505, 0.0153, 0], ["Ho", "4a", 0, 0, 0.0024], ["Cu", "8c", 0.0718, 0.5007, 0.0035], ["Ga", "4b", 0.25, 0.5702, 0.9602], ["O", "4b", 0.25, 0.6172, 0.6104], ["O", "8c", 0.0613, 0.2408, 0.2446], ["O", "8c", 0.0636, 0.7592, 0.763], ["O", "8c", 0.1759, 0.0419, 0.5247]], "relaxed_in": "r²SCAN+U (U = 3 eV on Cu)", "before_relaxation": {"source": "a calculated one from the Materials Project", "space_group": "Ima2", "cell": {"a": 23.169, "b": 5.509, "c": 5.41}, "sites": [["Sr", "8c", 0.1511, 0.0163, 0], ["Ho", "4a", 0, 0, 0.0013], ["Cu", "8c", 0.0711, 0.5007, 0.0018], ["Ga", "4b", 0.25, 0.5691, 0.9635], ["O", "4b", 0.25, 0.6148, 0.6108], ["O", "8c", 0.0607, 0.2487, 0.2506], ["O", "8c", 0.0634, 0.7498, 0.7516], ["O", "8c", 0.1764, 0.0439, 0.5292]]}}, "notes_on_the_results": {"notes": ["Through its 9 O, Sr shares faces with 4 Sr, 1 Ho and 4 Cu, edges with 2 Ga, and corners with 5 Sr, 4 Ho and 2 Ga. Through its 8 O, Ho shares faces with 2 Sr, edges with 4 Ho and 8 Cu, and corners with 8 Sr. Through its 5 O, Cu shares faces with 4 Sr, edges with 4 Ho, and corners with 4 Cu (Cu–O–Cu 165 to 168°) and 1 Ga. Through its 4 O, Ga shares edges with 4 Sr, and corners with 4 Sr, 2 Cu and 2 Ga (Ga–O–Ga 123°).", "The formation energy is relative to fcc Sr (ferromagnetic in r²SCAN, unlike the real metal; the moments lower that metal by about 8 meV per Sr atom), hcp Ho (taken without spin, though weak 5d moments would lower that metal by about 20 meV per atom in r²SCAN with 4f frozen), Cu's fitted energy, α-Ga and O₂'s fitted energy.", "The relaxed crystal is itself among the listed phases, one from the Materials Project, and the Materials Project or the COD lists a sample in its space group.", "Occupations of the d shells' natural orbitals, out of 1 for each spin, with U = 3 eV on Cu: Cu, majority 1.00 × 3, 0.98, 0.97 and minority 1.00 × 3, 0.97, 0.42.", "The electrons with a U may settle in several states, and this is the lowest that a search found in this cell.", "The band gap is indirect, from the zone-boundary point k = (0.5, 0.5, 0) to the zone-boundary point k = (0, 0.5, 0.5). The least direct gap lies at the zone-boundary point k = (0, 0.5, 0.5). Here k is in the reciprocal axes of the conventional cell."]}, "run_times": {"relaxation_and_ground_state": ["The learned potential PET-OMat, first guess at the structure, which DFT may not use (26 atoms): 10 s on 4 vCPUs (AMD EPYC).", "Our DFT code, r²SCAN+U single point, 5 runs (26 atoms): from 31 s (24 k-points, spin-polarised, light settings) to 54 s (25 k-points, spin-polarised) on 4 vCPUs (AMD EPYC), summing to 3.5 min.", "Our DFT code, r²SCAN+U single point, 15 runs (spin-polarised): from 23 s (26 atoms, 72 k-points, light settings) to 4.8 min (26 atoms, 243 k-points) on 16 vCPUs (AMD EPYC), summing to 19 min.", "Our DFT code, r²SCAN+U search for the lowest filling of the orbitals, 2 runs (26 atoms, 9 k-points, spin-polarised, light settings): 34 s to 2.7 min each on 4 vCPUs (AMD EPYC).", "Our DFT code, r²SCAN+U relaxation, 2 runs (26 atoms, spin-polarised): 50 s (25 k-points, 7 steps) and 3.8 min (147 k-points, 9 steps) on 16 vCPUs (AMD EPYC).", "Our DFT code, r²SCAN+U single point with band energies, 3 runs (26 atoms, 147 k-points, spin-polarised): from 79 s (bands at 16 k-points) to 1.8 min (bands at 83 k-points) on 16 vCPUs (AMD EPYC), summing to 4.5 min.", "Together these used 8.0 vCPU-hours."]}}